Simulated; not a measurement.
{"material": "monolayer Bi₂Se₃ on Nb(110)", "family": "contacts to monolayer semiconductors", "design": {"channel": "Bi2Se3", "contact": "Nb", "face": null}, "system": "monolayer Bi₂Se₃ on Nb(110)", "channel": "Bi₂Se₃", "contact": "Nb", "contact_structure": "bcc", "contact_face": "(110)", "method": "One unstrained sheet on a slab of the contact, relaxed in r²SCAN+rVV10 by our DFT code, with 0.1 eV of Gaussian smearing, from a structure that the learned potential PET-MAD had chosen and relaxed. The Fermi level and the electrostatic potential are from r²SCAN+rVV10 single points in our DFT code. The work of separation is from r²SCAN+rVV10 single points on the whole and its two parts, in our DFT code. The free sheet's HSE06 band edges, from our DFT code, with spin–orbit shifts from HSE06 runs with and without the coupling in our DFT code, are placed by the electrostatic potential at the sheet's innermost atoms. The values are the cells' weighted mean. The check against measurements used spin–orbit shifts from r²SCAN+rVV10 in VASP, and wasn't repeated with the shifts that are used here.", "check_against_measurements": {"summary": "Against published spectra of 18 monolayers on clean conductors (such as those of Bruix et al.), hole barriers were 0.20 eV off (root mean square, and 0.64 at worst), and the change from one channel to another 0.13 eV off, while three monolayer transistors' electron barriers (Xing et al. and Liu et al.) were 0.16 to 0.63 eV under the calculated ones. The change from one contact to another is much less sure: in those spectra it was 0.23 eV off, no better than predicting no change (0.20), and in devices, mostly of thicker flakes that were calculated as one sheet, it was 0.34 eV off against 0.42, a gain that rests on one laboratory's series, with only 5 of 14 large calculated changes measured at half their size or more. One more measured contact gave no result, as its relaxation didn't settle. A later comparison, with one spectrum each of MoSSe, WSSe, PtTe₂, phosphorene, arsenene and PbI₂ (such as that of Sakano et al.), was worse: their hole barriers were 0.38 eV off (0.73 for phosphorene), and a change of channel 0.41 eV, against 0.73 for predicting none. Beyond those, only the dichalcogenides of Mo and W, PtSe₂, InSe and GaSe were compared. The other properties, the metallic compounds and most of the other contacts weren't.", "properties": {"electron barrier": {"bar": "missed, with an error of 0.23 eV in a change of contact in spectra, against 0.20 for predicting no change, though it met the bar in devices and, over all the spectra, for a change of channel", "least_change_taken_as_resolved": "0.45 eV"}, "hole barrier": {"bar": "missed, with an error of 0.23 eV in a change of contact in spectra, against 0.20 for predicting no change, though it met the bar in devices and, over all the spectra, for a change of channel", "least_change_taken_as_resolved": "0.45 eV"}}, "failed": {"a barrier's change between two contacts, against spectra": "an error in a change of 0.23 eV, against a bar of 0.40 and 0.20 for predicting no change, though it beat that against devices"}}, "limits": "This is an ideal, clean and static contact to an undoped sheet, unlike a metal that is evaporated straight onto one. The free sheet's edges are moved rigidly, which leaves out the contact's screening of the gap and the mixing of their states. Barriers read from transistors can be far lower. Only pure Fe, Co and Ni have spin, and no charge density wave is looked for, though a contact's free top layer can relax into one. The sheet can shift one thin slab's work function by up to about 0.3 eV.", "caution": "Some of these results are doubtful; see the notes after them.", "definitions": "The electron barrier is the sheet's conduction edge less the Fermi level, and the hole barrier the Fermi level less its valence edge. The spacing is between the two facing planes of atoms. The work of separation parts the two without letting either relax.", "free_sheet": {"structure": "quintuple layer", "lattice_A": [4.129, 4.129], "ionisation_energy_eV": 6.283, "electron_affinity_eV": 5.511}, "values": {"electron_barrier_eV": -0.74, "hole_barrier_eV": 1.512, "work_function_of_slab_underside_eV": 4.634, "vacuum_level_change_on_adding_sheet_eV": 0.247, "rigid_work_of_separation_J_per_m2": 4.777, "spacing_between_outer_planes_A": 1.928}, "cells": [{"contact_thickness": "4 planes", "contact_strains": [0.0233, 0.0026], "area_A2": 118.14, "weight": 0.5, "values": {"electron_barrier_eV": -0.727, "hole_barrier_eV": 1.499, "work_function_of_slab_underside_eV": 4.646, "vacuum_level_change_on_adding_sheet_eV": 0.248, "rigid_work_of_separation_J_per_m2": 4.765, "spacing_between_outer_planes_A": 1.931}, "largest_force_eV_per_A": 0.021, "structure_from_learned_potential": {"cell_A": [[-2.065, 10.729, 0.0], [-10.324, -3.576, 0.0], [0.0, 0.0, 30.753]], "symbols": ["Bi", "Bi", "Se", "Se", "Se", "Bi", "Bi", "Se", "Se", "Se", "Bi", "Bi", "Se", "Se", "Se", "Bi", "Bi", "Se", "Se", "Se", "Bi", "Bi", "Se", "Se", "Se", "Bi", "Bi", "Se", "Se", "Se", "Bi", "Bi", "Se", "Se", "Se", "Bi", "Bi", "Se", "Se", "Se", "Nb", "Nb", "Nb", "Nb", "Nb", "Nb", "Nb", "Nb", "Nb", "Nb", "Nb", "Nb", "Nb", "Nb", "Nb", "Nb", "Nb", "Nb", "Nb", "Nb", "Nb", "Nb", "Nb", "Nb", "Nb", "Nb", "Nb", "Nb", "Nb", "Nb", "Nb", "Nb", "Nb", "Nb", "Nb", "Nb", "Nb", "Nb", "Nb", "Nb", "Nb", "Nb", "Nb", "Nb", "Nb", "Nb", "Nb", "Nb", "Nb", "Nb", "Nb", "Nb", "Nb", "Nb", "Nb", "Nb", "Nb", "Nb", "Nb", "Nb"], "positions_A": [[-16.52, 2.356, 22.049], [-15.99, 5.36, 16.357], [-16.505, 4.608, 20.144], [-17.145, 2.346, 15.825], [-14.522, 3.424, 23.628], [-18.524, 5.816, 22.086], [-17.352, 8.111, 16.346], [-18.638, 8.317, 20.128], [-19.687, 5.604, 15.817], [-16.432, 7.007, 23.586], [-12.354, 2.24, 22.271], [-11.055, 3.377, 18.058], [-12.347, 4.452, 20.213], [-12.7, 3.541, 15.777], [-10.354, 3.44, 23.753], [-14.423, 5.886, 21.987], [-12.4, 7.56, 18.227], [-14.31, 8.203, 20.147], [-13.768, 8.01, 15.768], [-12.331, 6.813, 23.615], [-16.504, 9.397, 22.021], [-14.389, 11.328, 18.31], [-16.56, 11.817, 20.036], [-16.237, 11.179, 15.817], [-14.402, 10.437, 23.715], [-8.132, 2.239, 22.195], [-6.117, 3.349, 18.492], [-8.221, 4.72, 19.701], [-8.354, 2.911, 15.834], [-6.068, 3.415, 23.648], [-10.35, 5.708, 22.056], [-8.004, 7.236, 18.374], [-10.151, 8.14, 20.128], [-10.46, 6.044, 15.791], [-8.247, 7.078, 23.625], [-12.385, 9.386, 22.164], [-11.025, 10.285, 18.065], [-12.321, 11.685, 20.306], [-12.618, 11.145, 15.693], [-10.224, 10.685, 23.687], [-3.84, 7.94, 13.794], [-2.451, 5.238, 13.967], [-1.251, 2.584, 13.846], [0.096, -0.058, 13.845], [-6.629, 7.636, 13.885], [-5.346, 4.995, 13.852], [-4.111, 2.356, 13.868], [-2.899, -0.228, 13.964], [-9.49, 7.436, 13.884], [-8.273, 4.783, 13.996], [-6.914, 2.091, 13.826], [-5.789, -0.493, 13.954], [-11.18, 4.5, 13.885], [-9.85, 1.991, 13.859], [-8.733, -0.667, 13.821], [-2.891, 9.298, 11.556], [-1.652, 6.676, 11.556], [-10.737, 0.477, 11.556], [-9.498, -2.146, 11.556], [-5.781, 9.06, 11.556], [-4.542, 6.437, 11.556], [-3.304, 3.815, 11.556], [-2.065, 1.192, 11.556], [-6.607, -1.907, 11.556], [-7.433, 6.199, 11.556], [-6.194, 3.576, 11.556], [-4.955, 0.954, 11.556], [-10.324, 5.96, 11.556], [-9.085, 3.338, 11.556], [-7.846, 0.715, 11.556], [0.0, 0.0, 9.207], [-11.15, 4.53, 9.207], [-9.911, 1.907, 9.207], [-8.672, -0.715, 9.207], [-2.891, -0.238, 9.207], [-3.716, 7.868, 9.207], [-2.478, 5.245, 9.207], [-1.239, 2.623, 9.207], [-5.781, -0.477, 9.207], [-6.607, 7.629, 9.207], [-5.368, 5.007, 9.207], [-4.13, 2.384, 9.207], [-9.498, 7.391, 9.207], [-8.259, 4.768, 9.207], [-7.02, 2.146, 9.207], [-9.498, -2.146, 7.0], [-10.324, 5.96, 7.0], [-9.085, 3.338, 7.0], [-7.846, 0.715, 7.0], [-2.065, 1.192, 7.0], [-2.891, 9.298, 7.0], [-1.652, 6.676, 7.0], [-10.737, 0.477, 7.0], [-4.955, 0.954, 7.0], [-5.781, 9.06, 7.0], [-4.542, 6.437, 7.0], [-3.304, 3.815, 7.0], [-6.607, -1.907, 7.0], [-7.433, 6.199, 7.0], [-6.194, 3.576, 7.0]]}, "structure_after_dft": {"cell_A": [[-2.065, 10.729, 0.0], [-10.324, -3.576, 0.0], [0.0, 0.0, 30.753]], "symbols": ["Bi", "Bi", "Se", "Se", "Se", "Bi", "Bi", "Se", "Se", "Se", "Bi", "Bi", "Se", "Se", "Se", "Bi", "Bi", "Se", "Se", "Se", "Bi", "Bi", "Se", "Se", "Se", "Bi", "Bi", "Se", "Se", "Se", "Bi", "Bi", "Se", "Se", "Se", "Bi", "Bi", "Se", "Se", "Se", "Nb", "Nb", "Nb", "Nb", "Nb", "Nb", "Nb", "Nb", "Nb", "Nb", "Nb", "Nb", "Nb", "Nb", "Nb", "Nb", "Nb", "Nb", "Nb", "Nb", "Nb", "Nb", "Nb", "Nb", "Nb", "Nb", "Nb", "Nb", "Nb", "Nb", "Nb", "Nb", "Nb", "Nb", "Nb", "Nb", "Nb", "Nb", "Nb", "Nb", "Nb", "Nb", "Nb", "Nb", "Nb", "Nb", "Nb", "Nb", "Nb", "Nb", "Nb", "Nb", "Nb", "Nb", "Nb", "Nb", "Nb", "Nb", "Nb", "Nb"], "positions_A": [[-16.552, 2.286, 21.902], [-15.771, 5.415, 16.422], [-16.45, 4.584, 20.156], [-17.114, 2.305, 15.877], [-14.428, 3.384, 23.487], [-18.494, 5.742, 22.065], [-17.41, 8.142, 16.219], [-18.564, 8.187, 20.014], [-19.611, 5.555, 15.723], [-16.349, 7.012, 23.515], [-12.357, 2.215, 22.085], [-10.997, 3.107, 18.101], [-12.336, 4.506, 20.026], [-12.707, 3.557, 15.815], [-10.316, 3.346, 23.567], [-14.39, 5.851, 21.904], [-12.273, 7.4, 18.185], [-14.271, 8.161, 19.993], [-13.803, 8.011, 15.822], [-12.283, 6.861, 23.528], [-16.463, 9.371, 21.933], [-14.483, 11.1, 18.222], [-16.586, 11.797, 19.894], [-16.191, 11.178, 15.795], [-14.408, 10.495, 23.548], [-8.107, 2.174, 21.952], [-6.222, 3.298, 18.485], [-8.196, 4.587, 19.883], [-8.371, 2.913, 15.878], [-6.077, 3.324, 23.495], [-10.319, 5.655, 21.945], [-7.77, 7.643, 18.011], [-10.146, 8.115, 20.161], [-10.462, 6.048, 15.793], [-8.206, 6.949, 23.545], [-12.323, 9.3, 22.014], [-10.743, 10.093, 18.055], [-12.283, 11.618, 20.048], [-12.534, 11.099, 15.796], [-10.238, 10.587, 23.554], [-3.84, 7.927, 13.804], [-2.458, 5.291, 13.938], [-1.241, 2.598, 13.899], [0.068, -0.054, 13.884], [-6.619, 7.616, 13.911], [-5.355, 5.009, 13.863], [-4.093, 2.383, 13.829], [-2.887, -0.207, 13.92], [-9.487, 7.388, 13.836], [-8.246, 4.759, 14.002], [-6.926, 2.126, 13.855], [-5.81, -0.494, 13.865], [-11.176, 4.488, 13.885], [-9.868, 1.982, 13.902], [-8.77, -0.674, 13.822], [-2.891, 9.298, 11.588], [-1.652, 6.676, 11.588], [-10.737, 0.477, 11.588], [-9.498, -2.146, 11.588], [-5.781, 9.06, 11.588], [-4.542, 6.437, 11.588], [-3.304, 3.815, 11.588], [-2.065, 1.192, 11.588], [-6.607, -1.907, 11.588], [-7.433, 6.199, 11.588], [-6.194, 3.576, 11.588], [-4.955, 0.954, 11.588], [-10.324, 5.96, 11.588], [-9.085, 3.338, 11.588], [-7.846, 0.715, 11.588], [0.0, 0.0, 9.296], [-11.15, 4.53, 9.296], [-9.911, 1.907, 9.296], [-8.672, -0.715, 9.296], [-2.891, -0.238, 9.296], [-3.716, 7.868, 9.296], [-2.478, 5.245, 9.296], [-1.239, 2.623, 9.296], [-5.781, -0.477, 9.296], [-6.607, 7.629, 9.296], [-5.368, 5.007, 9.296], [-4.13, 2.384, 9.296], [-9.498, 7.391, 9.296], [-8.259, 4.768, 9.296], [-7.02, 2.146, 9.296], [-9.498, -2.146, 7.103], [-10.324, 5.96, 7.103], [-9.085, 3.338, 7.103], [-7.846, 0.715, 7.103], [-2.065, 1.192, 7.103], [-2.891, 9.298, 7.103], [-1.652, 6.676, 7.103], [-10.737, 0.477, 7.103], [-4.955, 0.954, 7.103], [-5.781, 9.06, 7.103], [-4.542, 6.437, 7.103], [-3.304, 3.815, 7.103], [-6.607, -1.907, 7.103], [-7.433, 6.199, 7.103], [-6.194, 3.576, 7.103]]}}, {"contact_thickness": "5 planes", "contact_strains": [0.0233, 0.0026], "area_A2": 118.14, "weight": 0.5, "values": {"electron_barrier_eV": -0.754, "hole_barrier_eV": 1.526, "work_function_of_slab_underside_eV": 4.623, "vacuum_level_change_on_adding_sheet_eV": 0.246, "rigid_work_of_separation_J_per_m2": 4.789, "spacing_between_outer_planes_A": 1.925}, "largest_force_eV_per_A": 0.022, "structure_from_learned_potential": {"cell_A": [[-2.065, 10.729, 0.0], [-10.324, -3.576, 0.0], [0.0, 0.0, 32.967]], "symbols": ["Bi", "Bi", "Se", "Se", "Se", "Bi", "Bi", "Se", "Se", "Se", "Bi", "Bi", "Se", "Se", "Se", "Bi", "Bi", "Se", "Se", "Se", "Bi", "Bi", "Se", "Se", "Se", "Bi", "Bi", "Se", "Se", "Se", "Bi", "Bi", "Se", "Se", "Se", "Bi", "Bi", "Se", "Se", "Se", "Nb", "Nb", "Nb", "Nb", "Nb", "Nb", "Nb", "Nb", "Nb", "Nb", "Nb", "Nb", "Nb", "Nb", "Nb", "Nb", "Nb", "Nb", "Nb", "Nb", "Nb", "Nb", "Nb", "Nb", "Nb", "Nb", "Nb", "Nb", "Nb", "Nb", "Nb", "Nb", "Nb", "Nb", "Nb", "Nb", "Nb", "Nb", "Nb", "Nb", "Nb", "Nb", "Nb", "Nb", "Nb", "Nb", "Nb", "Nb", "Nb", "Nb", "Nb", "Nb", "Nb", "Nb", "Nb", "Nb", "Nb", "Nb", "Nb", "Nb", "Nb", "Nb", "Nb", "Nb", "Nb", "Nb", "Nb", "Nb", "Nb", "Nb", "Nb", "Nb", "Nb", "Nb", "Nb"], "positions_A": [[-16.572, 2.256, 24.273], [-15.846, 5.287, 18.641], [-16.558, 4.535, 22.366], [-17.147, 2.348, 18.127], [-14.544, 3.328, 25.866], [-18.541, 5.729, 24.352], [-17.271, 8.046, 18.636], [-18.669, 8.243, 22.353], [-19.646, 5.571, 18.096], [-16.458, 6.921, 25.839], [-12.425, 2.164, 24.483], [-11.109, 3.227, 20.349], [-12.399, 4.426, 22.427], [-12.721, 3.547, 18.049], [-10.409, 3.341, 25.967], [-14.493, 5.777, 24.202], [-12.419, 7.508, 20.492], [-14.357, 8.141, 22.389], [-13.792, 8.019, 18.053], [-12.409, 6.762, 25.834], [-16.551, 9.321, 24.272], [-14.52, 11.244, 20.524], [-16.628, 11.738, 22.278], [-16.267, 11.203, 18.097], [-14.458, 10.397, 25.952], [-8.183, 2.127, 24.4], [-6.16, 3.249, 20.689], [-8.277, 4.648, 22.002], [-8.328, 2.907, 18.135], [-6.14, 3.341, 25.872], [-10.413, 5.603, 24.296], [-8.099, 7.105, 20.651], [-10.192, 8.085, 22.408], [-10.512, 6.057, 18.088], [-8.267, 6.976, 25.856], [-12.46, 9.289, 24.4], [-10.95, 10.192, 20.383], [-12.378, 11.612, 22.472], [-12.564, 11.119, 18.045], [-10.267, 10.589, 25.914], [-3.866, 7.945, 16.07], [-2.46, 5.242, 16.241], [-1.244, 2.604, 16.158], [0.076, -0.041, 16.132], [-6.642, 7.635, 16.184], [-5.37, 5.002, 16.136], [-4.108, 2.361, 16.164], [-2.904, -0.226, 16.236], [-9.505, 7.42, 16.17], [-8.284, 4.78, 16.302], [-6.9, 2.093, 16.109], [-5.784, -0.492, 16.236], [-11.185, 4.497, 16.166], [-9.853, 1.981, 16.172], [-8.722, -0.667, 16.118], [-2.891, 9.298, 13.859], [-1.652, 6.676, 13.859], [-10.737, 0.477, 13.859], [-9.498, -2.146, 13.859], [-5.781, 9.06, 13.859], [-4.542, 6.437, 13.859], [-3.304, 3.815, 13.859], [-2.065, 1.192, 13.859], [-6.607, -1.907, 13.859], [-7.433, 6.199, 13.859], [-6.194, 3.576, 13.859], [-4.955, 0.954, 13.859], [-10.324, 5.96, 13.859], [-9.085, 3.338, 13.859], [-7.846, 0.715, 13.859], [0.0, 0.0, 11.537], [-11.15, 4.53, 11.537], [-9.911, 1.907, 11.537], [-8.672, -0.715, 11.537], [-2.891, -0.238, 11.537], [-3.716, 7.868, 11.537], [-2.478, 5.245, 11.537], [-1.239, 2.623, 11.537], [-5.781, -0.477, 11.537], [-6.607, 7.629, 11.537], [-5.368, 5.007, 11.537], [-4.13, 2.384, 11.537], [-9.498, 7.391, 11.537], [-8.259, 4.768, 11.537], [-7.02, 2.146, 11.537], [-9.498, -2.146, 9.197], [-10.324, 5.96, 9.197], [-9.085, 3.338, 9.197], [-7.846, 0.715, 9.197], [-2.065, 1.192, 9.197], [-2.891, 9.298, 9.197], [-1.652, 6.676, 9.197], [-10.737, 0.477, 9.197], [-4.955, 0.954, 9.197], [-5.781, 9.06, 9.197], [-4.542, 6.437, 9.197], [-3.304, 3.815, 9.197], [-6.607, -1.907, 9.197], [-7.433, 6.199, 9.197], [-6.194, 3.576, 9.197], [-8.672, -0.715, 7.0], [-9.498, 7.391, 7.0], [-8.259, 4.768, 7.0], [-7.02, 2.146, 7.0], [-1.239, 2.623, 7.0], [0.0, 0.0, 7.0], [-11.15, 4.53, 7.0], [-9.911, 1.907, 7.0], [-4.13, 2.384, 7.0], [-2.891, -0.238, 7.0], [-3.716, 7.868, 7.0], [-2.478, 5.245, 7.0], [-5.781, -0.477, 7.0], [-6.607, 7.629, 7.0], [-5.368, 5.007, 7.0]]}, "structure_after_dft": {"cell_A": [[-2.065, 10.729, 0.0], [-10.324, -3.576, 0.0], [0.0, 0.0, 32.967]], "symbols": ["Bi", "Bi", "Se", "Se", "Se", "Bi", "Bi", "Se", "Se", "Se", "Bi", "Bi", "Se", "Se", "Se", "Bi", "Bi", "Se", "Se", "Se", "Bi", "Bi", "Se", "Se", "Se", "Bi", "Bi", "Se", "Se", "Se", "Bi", "Bi", "Se", "Se", "Se", "Bi", "Bi", "Se", "Se", "Se", "Nb", "Nb", "Nb", "Nb", "Nb", "Nb", "Nb", "Nb", "Nb", "Nb", "Nb", "Nb", "Nb", "Nb", "Nb", "Nb", "Nb", "Nb", "Nb", "Nb", "Nb", "Nb", "Nb", "Nb", "Nb", "Nb", "Nb", "Nb", "Nb", "Nb", "Nb", "Nb", "Nb", "Nb", "Nb", "Nb", "Nb", "Nb", "Nb", "Nb", "Nb", "Nb", "Nb", "Nb", "Nb", "Nb", "Nb", "Nb", "Nb", "Nb", "Nb", "Nb", "Nb", "Nb", "Nb", "Nb", "Nb", "Nb", "Nb", "Nb", "Nb", "Nb", "Nb", "Nb", "Nb", "Nb", "Nb", "Nb", "Nb", "Nb", "Nb", "Nb", "Nb", "Nb", "Nb"], "positions_A": [[-16.568, 2.301, 24.149], [-15.765, 5.413, 18.718], [-16.46, 4.597, 22.41], [-17.111, 2.304, 18.131], [-14.445, 3.4, 25.742], [-18.507, 5.757, 24.31], [-17.369, 8.13, 18.499], [-18.582, 8.198, 22.258], [-19.633, 5.566, 18.009], [-16.361, 7.031, 25.767], [-12.379, 2.237, 24.331], [-11.006, 3.124, 20.358], [-12.36, 4.519, 22.269], [-12.704, 3.561, 18.075], [-10.331, 3.384, 25.796], [-14.402, 5.867, 24.165], [-12.295, 7.409, 20.435], [-14.286, 8.169, 22.238], [-13.799, 8.01, 18.072], [-12.285, 6.881, 25.77], [-16.478, 9.384, 24.178], [-14.509, 11.123, 20.472], [-16.609, 11.809, 22.146], [-16.225, 11.186, 18.057], [-14.412, 10.508, 25.786], [-8.114, 2.193, 24.186], [-6.229, 3.298, 20.711], [-8.202, 4.596, 22.131], [-8.362, 2.904, 18.146], [-6.088, 3.332, 25.741], [-10.33, 5.673, 24.172], [-7.757, 7.613, 20.256], [-10.133, 8.158, 22.37], [-10.443, 6.028, 18.05], [-8.231, 6.961, 25.786], [-12.333, 9.316, 24.258], [-10.802, 10.124, 20.305], [-12.311, 11.64, 22.309], [-12.58, 11.121, 18.037], [-10.255, 10.606, 25.794], [-3.84, 7.919, 16.082], [-2.454, 5.281, 16.206], [-1.244, 2.585, 16.149], [0.067, -0.059, 16.139], [-6.624, 7.626, 16.184], [-5.353, 5.014, 16.122], [-4.087, 2.374, 16.101], [-2.896, -0.216, 16.184], [-9.485, 7.402, 16.11], [-8.251, 4.761, 16.265], [-6.929, 2.116, 16.125], [-5.814, -0.491, 16.145], [-11.182, 4.486, 16.142], [-9.858, 1.99, 16.159], [-8.766, -0.672, 16.09], [-2.891, 9.298, 13.842], [-1.652, 6.676, 13.842], [-10.737, 0.477, 13.842], [-9.498, -2.146, 13.842], [-5.781, 9.06, 13.842], [-4.542, 6.437, 13.842], [-3.304, 3.815, 13.842], [-2.065, 1.192, 13.842], [-6.607, -1.907, 13.842], [-7.433, 6.199, 13.842], [-6.194, 3.576, 13.842], [-4.955, 0.954, 13.842], [-10.324, 5.96, 13.842], [-9.085, 3.338, 13.842], [-7.846, 0.715, 13.842], [0.0, 0.0, 11.599], [-11.15, 4.53, 11.599], [-9.911, 1.907, 11.599], [-8.672, -0.715, 11.599], [-2.891, -0.238, 11.599], [-3.716, 7.868, 11.599], [-2.478, 5.245, 11.599], [-1.239, 2.623, 11.599], [-5.781, -0.477, 11.599], [-6.607, 7.629, 11.599], [-5.368, 5.007, 11.599], [-4.13, 2.384, 11.599], [-9.498, 7.391, 11.599], [-8.259, 4.768, 11.599], [-7.02, 2.146, 11.599], [-9.498, -2.146, 9.287], [-10.324, 5.96, 9.287], [-9.085, 3.338, 9.287], [-7.846, 0.715, 9.287], [-2.065, 1.192, 9.287], [-2.891, 9.298, 9.287], [-1.652, 6.676, 9.287], [-10.737, 0.477, 9.287], [-4.955, 0.954, 9.287], [-5.781, 9.06, 9.287], [-4.542, 6.437, 9.287], [-3.304, 3.815, 9.287], [-6.607, -1.907, 9.287], [-7.433, 6.199, 9.287], [-6.194, 3.576, 9.287], [-8.672, -0.715, 7.107], [-9.498, 7.391, 7.107], [-8.259, 4.768, 7.107], [-7.02, 2.146, 7.107], [-1.239, 2.623, 7.107], [0.0, 0.0, 7.107], [-11.15, 4.53, 7.107], [-9.911, 1.907, 7.107], [-4.13, 2.384, 7.107], [-2.891, -0.238, 7.107], [-3.716, 7.868, 7.107], [-2.478, 5.245, 7.107], [-5.781, -0.477, 7.107], [-6.607, 7.629, 7.107], [-5.368, 5.007, 7.107]]}}], "notes_on_the_results": {"notes": ["in the slab's own method the sheet's conduction edge lies at −0.23 eV from the Fermi level, so with 0.1 eV of smearing electrons enter that band and hold the Fermi level there; the electron barrier uses HSE06's edge with its spin–orbit shift, which lies at −0.51 eV from that one", "a negative electron barrier means that there is none, and its size is overstated, by up to 0.51 eV, since in the slab's own method, which has no spin–orbit coupling, that band begins to fill so much later", "a bond in the sheet has changed by over 10%, so the barriers only say where the free sheet's edges would lie"]}, "run_times": ["starting structure from the learned potential PET-MAD, 2 runs (100 to 115 atoms): 118 to 129 s each on 16 vCPUs (AMD EPYC).", "r²SCAN+rVV10 relaxation in our DFT code, 2 runs (100 to 115 atoms): 1,634 to 2,783 s each on 60 vCPUs (AMD EPYC).", "r²SCAN+rVV10 single point in our DFT code, 2 runs (100 to 115 atoms): 135 to 178 s each on 60 vCPUs (AMD EPYC).", "r²SCAN+rVV10 single points on the whole and its two parts in our DFT code, 2 runs (100 to 115 atoms): 193 to 200 s each on 60 vCPUs (AMD EPYC).", "HSE06 run on the free sheet of Bi₂Se₃ for its spin–orbit shifts, without the coupling, started from r²SCAN, in our DFT code (5 atoms): 58 s on 16 vCPUs (Intel Xeon).", "HSE06 run on the free sheet of Bi₂Se₃ for its spin–orbit shifts, with the coupling, started from r²SCAN, in our DFT code (5 atoms): 725 s on 16 vCPUs (Intel Xeon)."]}